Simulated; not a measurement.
{"formula": "Er(SeO3)Cl", "space_group": "Pnma", "property": "band gap", "method": {"name": "HSE06, without phonons or spin–orbit coupling", "program": "our DFT code"}, "notes": ["HSE06's band edges were sought on its k-mesh, at points where the ground state's bands lie at or near their edges, and where its own levels pointed to a narrower gap. So a place that symmetry doesn't fix is usually taken from those bands, and is only rough.", "Real 4f levels can lie within the gap, and absorb light below it.", "Coordinates of k are in the reciprocal axes of the conventional cell.", "The remaining notes are on the crystal's structure and ground state.", "Er is calculated as trivalent, with its 4f electrons held in the core, so their moment and levels are left out. Its PAW file is pslibrary's, regenerated with an added f projector that was set by agreement with VASP."], "values": {"band_gap_eV": 6.02, "gap_type": "indirect", "valence_top_at": "zone-boundary point k = (0.5, 0, 0)", "conduction_bottom_at": "near k = (0, 0.27, 0.25)", "least_direct_gap_eV": 6.1, "least_direct_gap_at": "near k = (0.42, 0.29, 0.04)"}, "structure": {"cell": {"a": 7.248, "b": 6.869, "c": 8.715}, "sites": [["Er", "4c", 0.1014, 0.25, 0.0386], ["Se", "4c", 0.2107, 0.25, 0.6331], ["Cl", "4c", 0.4332, 0.25, 0.1856], ["O", "4c", 0.2501, 0.25, 0.8222], ["O", "8d", 0.1397, 0.572, 0.0693]], "relaxed_in": "r²SCAN", "starting_structure": "a measured one from the Crystallography Open Database"}, "ground_state": {"method": "r²SCAN", "program": "our DFT code", "energy_above_hull_meV_per_atom": 0, "band_gap_eV": 4.98, "magnetic_order_without_4f_moments": "none"}, "notes_on_the_results": {"on_the_method": {"known_error": "In our tests on 19 crystals other than halides to which it gave over 6 eV, HSE06 missed the measured gap, mostly an edge of absorption, by 0.65 eV on average, and was usually too narrow."}}, "run_times": {"this_property": ["Our DFT code, HSE06 single point with band energies (24 atoms, 3×3×3 k-mesh, bands at 9 k-points): 6.0 min on 16 vCPUs (AMD EPYC)."]}}